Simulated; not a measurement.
{"material": "amorphous B₄₂Al₃₉Ba₁₉ oxide", "nominal_atomic_percent": {"Al": 16.22, "B": 17.46, "Ba": 7.9, "O": 58.42}, "how_its_cells_were_made": "The learned potential PET-MAD-S 1.6 cooled 6 melts of about 101 atoms (starting temperature 3200 to 4100 K) at 89 to 110 K/ps, with its pressure corrected to DFT's, to 45% of their starting temperature, and then to 300 K in a few ps. VASP, in r²SCAN+rVV10 without spin, then relaxed each glass's atoms and volume at 0 K. Springs kept the hot anions from pairing. So fast a quench leaves more disorder than a real glass has, and the composition may really crystallise or unmix.", "cell": "Number 4 of 6. One cell's values scatter about the glass's.", "atoms_in_the_cell": {"Al": 16, "B": 18, "Ba": 8, "O": 59}, "structure": {"method": "A learned potential's quench, last relaxed in r²SCAN+rVV10 by our DFT code.", "cubic_cell_side_angstrom": 11.221, "positions_angstrom": {"Al": [[5.87, 3.17, 9.97], [7.29, 0.63, 2.18], [6.93, 0.31, 7.51], [2.75, 10.62, 10.34], [9.64, 0.39, 4.46], [10.61, 2.47, 6.47], [1.24, 7.73, 10.25], [4.96, 5.62, 0.27], [7.86, 6.77, 11.06], [9.83, 9.1, 0.33], [8.9, 2.91, 3.59], [7.67, 3.28, 6.66], [6.28, 6.16, 6.8], [6.01, 3.25, 1.93], [9.43, 1.54, 8.72], [8.69, 5.0, 2.19]], "B": [[10.97, 11.16, 6.97], [1.65, 1.45, 0.66], [7.24, 9.66, 3.8], [6.81, 8.93, 6.02], [0.16, 6.05, 8.12], [9.35, 0.6, 11.12], [10.99, 6.86, 5.84], [2.29, 5.98, 0.94], [9.61, 9.79, 3.06], [0.77, 9.11, 6.31], [5.23, 0.26, 9.69], [4.12, 4.07, 3.99], [4.63, 5.19, 8.7], [7.55, 4.94, 8.88], [1.16, 3.77, 7.89], [2.01, 1.86, 9.42], [7.44, 5.14, 4.52], [2.82, 9.73, 4.84]], "Ba": [[3.89, 1.75, 6.72], [1.2, 4.06, 3.9], [11.14, 4.17, 0.22], [5.04, 8.33, 9.37], [4.92, 7.02, 3.36], [0.9, 8.08, 2.82], [9.16, 8.87, 8.27], [3.63, 0.57, 2.82]], "O": [[4.52, 10.66, 10.53], [1.86, 6.22, 10.88], [9.2, 2.85, 7.46], [3.71, 2.79, 4.36], [6.36, 5.61, 5.19], [0.76, 3.51, 6.62], [3.17, 10.93, 5.33], [3.63, 6.14, 1.25], [7.93, 5.86, 3.5], [7.68, 6.19, 9.36], [4.41, 5.84, 9.87], [7.37, 4.88, 7.47], [8.01, 3.89, 4.96], [8.32, 1.22, 3.55], [5.5, 3.92, 0.33], [2.47, 8.95, 9.92], [10.21, 2.12, 4.82], [6.6, 8.76, 4.66], [0.28, 7.19, 8.83], [8.98, 5.75, 0.69], [8.5, 8.34, 10.69], [7.47, 3.77, 9.56], [2.07, 0.14, 0.56], [9.68, 1.78, 10.41], [0.66, 10.18, 7.21], [4.77, 6.01, 7.6], [8.61, 9.87, 4.06], [0.14, 8.33, 0.21], [7.7, 3.51, 2.25], [1.39, 5.66, 1.89], [1.48, 2.15, 1.77], [0.71, 4.85, 8.62], [5.51, 10.99, 8.42], [7.15, 10.15, 6.46], [2.02, 2.87, 8.46], [10.01, 10.67, 10.78], [10.63, 10.64, 3.33], [8.41, 0.59, 0.87], [5.66, 1.49, 10.03], [4.85, 3.84, 8.68], [10.94, 8.23, 6.28], [5.84, 1.54, 1.99], [10.73, 5.98, 6.92], [10.03, 4.01, 2.77], [3.23, 9.19, 3.66], [8.37, 0.24, 8.46], [10.0, 11.0, 6.06], [6.63, 10.29, 2.81], [0.0, 6.47, 4.62], [1.82, 8.91, 5.5], [6.24, 6.76, 0.52], [9.5, 8.92, 2.06], [6.73, 7.87, 6.9], [5.14, 4.23, 3.04], [1.48, 2.18, 10.64], [3.49, 5.19, 4.43], [6.66, 1.89, 6.77], [10.99, 1.13, 7.7], [2.56, 0.67, 9.1]]}}, "density": {"method": "The volume that VASP's r²SCAN+rVV10 gave after the learned potential's quench.", "known_error": "It was 4% from the measured density (root mean square) in 45 oxide glasses and dense films.", "g_per_cm3": 3.14}, "thermal_conductivity": {"method": "Calculated by the harmonic theory of Allen and Feldman, in r²SCAN+rVV10 without spin, by our plane-wave PAW DFT code. That relaxed the cell's atoms again at its volume, to 0.003 eV/Å, and found its force constants by perturbation theory, at 500 eV and Γ. They were interpolated to 4×4×4 wavevectors, with the long-ranged forces of the Born charges. A mode's diffusivity sums its couplings to the others by the heat flux, and we gave that sum's delta function a Gaussian's standard deviation of 1.5 meV, which is four spacings of the lower half of the modes. The modes have Bose–Einstein statistics, and the structure is frozen at every temperature. Anharmonicity, the long free paths of sound waves, any electrons' heat and a film's interfaces are left out.", "known_error": "It usually reads low, and it failed its check on films. For about 55 bulk oxide glasses at room temperature, it gave a median 0.8 of the measured value, and 0.65 to 1.1 for eight in ten. About a quarter of those were measured as diffusivities, which we multiplied by our own heat capacities. For 19 oxide and nitride films the median was 0.8 too, but that range was 0.5 to 1.6, and it predicted the changes between one laboratory's films no better than assuming none. In–Zn and In–Ga–Zn oxides read 0.45 to 0.75, and no oxide of Hf or Zr could be checked. Other temperatures are nearly unchecked, and the cold values can be much lower still, as Si₃N₄'s was at 100 K.", "at_300_k_w_per_m_k": 0.545, "along_x_y_and_z_at_300_k_w_per_m_k": [0.383, 0.654, 0.599], "by_temperature_w_per_m_k": {"100 K": 0.31, "150 K": 0.4, "200 K": 0.464, "250 K": 0.51, "300 K": 0.545, "400 K": 0.594, "500 K": 0.625, "600 K": 0.645}}, "dielectric_response": {"method": "Perturbation theory in r²SCAN+rVV10 by our DFT code, on a shifted 2×2×2 mesh, with the ions' part from the harmonic modes at Γ. One soft mode can dominate that part in a cell.", "known_error": "These weren't themselves checked against measurements. In 356 oxide cells both constants were a median 2% above those of a method in VASP, whose static constant erred by about 25% against measured oxides. That one was 1.6 to 1.8 times too high for five of nine films with much La or Zr, and only 0.4 to 0.6 of the four highest measured constants, those of Nb₂O₅, SrTa₂O₆, LaLuO₃ and a bismuth borate.", "electronic_dielectric_constant": 2.52, "static_dielectric_constant": 6.73, "mean_born_charges_e": {"Al": 2.6, "B": 2.06, "Ba": 2.59, "O": -1.68}}, "run_times": ["r²SCAN+rVV10 relaxation, perturbation theory with a field and Allen–Feldman sums in our DFT code (101 atoms): 423 s on 16 vCPUs (AMD EPYC)."]}